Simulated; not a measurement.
{"formula": "NaAg2SbBr8", "space_group": "P2/m", "property": "orbital make-up of the electronic states", "method": {"name": "r²SCAN+rVV10, with Löwdin's projections of the states", "program": "our DFT code", "known_error": "In our tests on 61 crystals, our DFT code and VASP agreed within 0.05 eV on a centre and 1 point on a share nine times in ten, but another choice of orbitals often changes a share by 10 to 60% of itself, and typically moves a centre by 0.1 eV, or by 0.3 for an early metal's d and 0.7 for a metal's p."}, "notes": ["Our DFT code projects the states on free atoms' orbitals, made orthogonal by Löwdin's method, and our own script averages over energy, so counts and shares are approximate.", "A shell's centre is the mean energy of the middle 80% of its filled states, over all its element's atoms, and its marks are the means around their 10% and 90% points. Its count includes its share of the bonds, so a formally empty shell has one too.", "Energies are from the Fermi level, and states are counted down to −12 eV, or −17 for Sb 5s, Sb 5p and Br 4p. A shell may have gaps between its marks, so its centre is a mean and needn't be a level. Weight in a distant band can pull a mark far out, and the centre too.", "Densities of states are of both spins, and are converged to about 5%, except beside narrow peaks and in dips. Those at the Fermi level are averaged over about 0.1 eV, so beside a steep edge they take in its tail.", "The rest of the states lies in shells that aren't named, such as most elements' outer s, or in no orbital, as between the atoms. Most metals' empty p shells aren't projected on, so their neighbours' counts and shares take in part of that weight.", "These states are calculated without spin–orbit coupling, which would split Br 4p and Sb 5p.", "The remaining notes are on the crystal's structure and ground state.", "Without a U, r²SCAN+rVV10 can turn an insulating oxide or halide with moments into a metal.", "r²SCAN+rVV10 can give a metal moments that are too large, or that the real one lacks, and can choose the wrong order."], "caution": "The crystal's structure or ground state is in some doubt; see the notes after the results.", "structure": {"cell": {"a": 6.376, "b": 8.076, "c": 6.756, "beta": 92.45}, "sites": [["Na", "1a", 0, 0, 0], ["Ag", "2l", 0.5, 0.246, 0.5], ["Sb", "1b", 0, 0.5, 0], ["Br", "2m", 0.2634, 0, 0.3504], ["Br", "2n", 0.2607, 0.5, 0.3341], ["Br", "4o", 0.2395, 0.2695, 0.8383]], "relaxed_in": "r²SCAN+rVV10", "starting_structure": "a calculated one from the Alexandria database"}, "values": {"filled_shells": {"Ag 4d": {"electrons_per_atom": 9.7, "centre_eV": -3.04, "lower_mark_eV": -4.1, "upper_mark_eV": -1.2}, "Sb 5s": {"electrons_per_atom": 1.7, "centre_eV": -9.2, "lower_mark_eV": -14.4, "upper_mark_eV": -2.4}, "Sb 5p": {"electrons_per_atom": 2.2, "centre_eV": null, "lower_mark_eV": null, "upper_mark_eV": -2.7}, "Br 4p": {"electrons_per_atom": 5.4, "centre_eV": -2.27, "lower_mark_eV": -4.4, "upper_mark_eV": -0.7}}, "states_at_the_fermi_level_per_eV_per_atom": 0.51, "mean_states_per_eV_per_atom_in_ranges_from_the_fermi_level": {"−1.5 to 0 eV": 0.93, "−0.3 to 0 eV": 0.56, "0 to 0.3 eV": 0.44, "0 to 1.5 eV": 0.11}, "shares_at_the_fermi_level_percent": {"Br 4p": 71, "Ag 4d": 19, "Sb 5s": 8, "the rest": 2}, "states_at_the_fermi_level_per_eV_per_atom_of_its_element": {"Ag 4d": 0.59, "Sb 5s": 0.47, "Sb 5p": 0.024, "Br 4p": 0.54}}, "ground_state": {"method": "r²SCAN+rVV10", "program": "our DFT code", "energy_above_hull_meV_per_atom": 52, "magnetic_order": "ferromagnetic", "kind_of_order_is_decided_in_this_method": false}, "notes_on_the_results": {"notes": ["Part of Sb 5p lies far down, among the s bands, which pull its lower mark down to −14.8 eV, and can pull its centre too, which comes out at −5.77 eV, so neither is given as a value.", "Within 1.5 eV of the Fermi level the density of states, per eV and atom and averaged over about 0.1 eV, is highest (1.80) at −1.40 eV. Within 1.5 eV of the Fermi level it is lowest (0.000) at the upper end of that range.", "The remaining notes are on the crystal's structure and ground state.", "The magnetic order is undecided, since a rougher run with opposed spins, which are slight within the atomic spheres, ended near or below parallel spins and wasn't followed up."]}, "run_times": {"this_property": ["Our DFT code, r²SCAN+rVV10 single point with density of states (12 atoms, 180 k-points, 880-point k-mesh for the density of states, spin-polarised): 2.0 min on 16 vCPUs (Intel Xeon)."]}}